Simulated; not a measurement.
{"formula": "AgCu2NbSe4", "space_group": "P-42m", "property": "point defect", "of": {"defect": "Ag vacancy"}, "method": {"name": "HSE06 supercell at one k-point, with the atoms held where r²SCAN+rVV10 left them after a search in PBEsol, and corrected for its size", "program": "VASP 6.6.1, with our DFT code for the band gap and the permittivities, and pydefect 0.10.1 for the correction"}, "notes": ["Charges from +1 to −1 were calculated, in a supercell of 48 atoms whose images lie 10.0 Å apart. There, at one mean-value k-point, away from Γ, VASP relaxed five defect structures with PBEsol, and then, with r²SCAN+rVV10, the best at each charge that the defect held. A relaxation stops, often at its first step in the second functional, once it is predicted to gain under 4 meV more in the first or 8 meV in the second, and that gain is counted. One that runs out of steps may have up to 50 meV left. The size correction (after Kumagai and Oba) uses a static permittivity of 6.4 to 7.2 by axis.", "The remaining notes are on the crystal's structure and ground state.", "r²SCAN+rVV10 puts Cu's and Ag's filled d levels too high, so such a compound's gap is typically 0.6 to 1.1 eV too narrow, and can close."], "caution": "Some of these results are doubtful; see the notes after them.", "values": {"host_band_gap_eV": 2.02, "stable_charges": [0, -1], "transition_levels": [{"charges": "0/-1", "above_valence_band_eV": null, "below_conduction_band_eV": null}]}, "structure": {"cell": {"a": 5.649, "c": 6.034}, "sites": [["Ag", "1a", 0, 0, 0], ["Cu", "2f", 0.5, 0, 0.5], ["Nb", "1c", 0, 0, 0.5], ["Se", "4n", 0.2566, 0.2566, 0.274]], "relaxed_in": "r²SCAN+rVV10", "starting_structure": "a calculated one, made by putting other elements into a structure from the Materials Project or the Crystallography Open Database and relaxing it with the learned potential PET-OMat"}, "ground_state": {"method": "r²SCAN+rVV10", "program": "our DFT code", "energy_above_hull_meV_per_atom": 0, "magnetic_order": "none"}, "notes_on_the_results": {"notes": ["VASP then ran HSE06 on two of the defect's structures and on the perfect cell, with the atoms held. Those are the states that were stable in r²SCAN or might become so, and the hybrid hasn't tested any other charge. The valence-band top is the perfect cell's highest level, moved by r²SCAN's step from its k-point to the true top, and the gap of 2.0 eV is HSE06's by our DFT code.", "A carrier is widely spread in the hybrid. In so small a cell its exchange with itself and the size correction then make its level too deep, so that isn't settled. In our tests such acceptors came out 0.15 to 0.35 eV deeper than measured.", "As the Fermi level rises through the gap, the defect's charge goes from 0 to −1. (0/−1) isn't settled, and came out 0.25 eV above the valence-band top and 1.77 eV below the conduction-band bottom. No positive state was found to be stable in the gap.", "Counting from the valence-band top, the study from r²SCAN+rVV10's energies, in the same gap, has (0/−1) shallow, about 0.22 eV from the valence-band top by a hydrogen-like model.", "At a charge of −1, its 4 nearest Se (at first 2.63 Å away) move about 0.1 Å inwards, and its 2 nearest Nb (at first 3.02 Å away) move about 0.05 Å inwards. At a charge of 0, with one unpaired electron, its 4 nearest Se (at first 2.63 Å away) move about 0.05 Å inwards, and its 2 nearest Nb (at first 3.02 Å away) move by under 0.05 Å on average.", "At a charge of 0 a carrier has a wide orbital, which in so small a cell gains up to 0.11 eV too much by exchange with itself, so it may be bound that much less."], "on_the_method": {"known_error": "This sort of defect wasn't checked systematically, but donors' levels deeper than 0.1 eV were 0.3 eV from measured ones on average, and anion vacancies' 0.5 eV."}}, "run_times": {"this_property": ["Our DFT code, r²SCAN single point, 2 runs (8 atoms): 7 s (48 k-points) and 19 s (192 k-points) on 4 vCPUs (AMD EPYC).", "Our DFT code, r²SCAN single point with band energies, 2 runs (8 atoms, 48 k-points): 14 s (bands at 20 k-points) and 38 s (bands at 41 k-points) on 4 vCPUs.", "Our DFT code, HSE06 single point with band energies (8 atoms, 5×5×5 k-mesh, bands at 7 k-points): 2.3 min on 16 vCPUs (Intel Xeon).", "Our DFT code, r²SCAN single point with band energies (8 atoms, 5×5×5 k-mesh, bands at 4 k-points): 8 s on 4 vCPUs (AMD EPYC).", "Our DFT code, r²SCAN DFPT Γ-point phonons, permittivity and Born charges with their ground state (8 atoms, 5×5×5 k-mesh, further k-points of its own for the field's response): 36 s on 16 vCPUs (Intel Xeon).", "pydefect, finite-size charge corrections, 6 runs: 2 to 3 s each on 4 vCPUs (AMD EPYC), summing to 14 s.", "Its runs, timed or not, include those on the perfect crystal, and the semilocal search for the defect's structures."]}}